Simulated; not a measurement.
{"formula": "C15H10BrClO3", "space_group": "P-1", "property": "effective masses", "method": {"name": "r²SCAN+rVV10 without spin–orbit coupling or phonons, as the bare bands' conductivity masses, averaged over each edge's carriers at 300 K", "program": "The DFT code and BoltzTraP2 26.3.1"}, "notes": ["A carrier's mass is the harmonic mean over directions.", "The distance to the next band is the least at one k-point, among the states within 0.1 eV of the edge.", "A density-of-states mass gives the effective density of states at 300 K, and can lie under the conductivity mass where a band isn't parabolic.", "Values are capped at 50 mₑ. A heavier mass is only rough, and the interpolation's noise can make it far too light.", "Coordinates of k are in the reciprocal axes of the conventional cell.", "The remaining notes are on the crystal's structure and ground state.", "In a crystal of molecules, the gap in r²SCAN+rVV10 was typically 35 to 45% narrower than by G₀W₀ in our tests."], "caution": "Some of these results are doubtful; see the notes after them.", "values": {"electron_mass_mₑ": 8.9, "electron_masses_by_direction_mₑ": {"at 28° from [1−10]": 6.7, "at 19° from [11−1]": 9.7, "at 22° from [111]": 12}, "electron_density_of_states_mass_mₑ": 5.4, "effective_density_of_conduction_states_at_300_K_per_cm3": 3.1e+20, "conduction_bottom_at": "zone-boundary point k = (0.5, 0, −0.5)", "distance_to_the_next_conduction_band_eV": 0.23, "hole_mass_mₑ": 8.8, "hole_masses_by_direction_mₑ": {"at 12° from [1−11]": 4.8, "at 3° from a": 7.7, "at 12° from [111]": "over 50"}, "hole_density_of_states_mass_mₑ": 8.1, "effective_density_of_valence_states_at_300_K_per_cm3": 5.7e+20, "valence_top_at": "zone-boundary point k = (0.5, 0, 0)", "distance_to_the_next_valence_band_eV": 0.05}, "structure": {"cell": {"a": 6.609, "b": 9.875, "c": 10.647, "alpha": 90.85, "beta": 107.23, "gamma": 92.78}, "sites": [["C", "2i", 0.0056, 0.4566, 0.1757], ["C", "2i", 0.021, 0.0787, 0.6854], ["C", "2i", 0.0468, 0.7629, 1.001], ["C", "2i", 0.082, 0.2576, 0.4978], ["C", "2i", 0.0927, 0.7359, 0.4551], ["C", "2i", 0.1258, 0.8244, 0.3621], ["C", "2i", 0.1461, 0.2638, 0.0966], ["C", "2i", 0.1734, 0.374, 0.1847], ["C", "2i", 0.1868, 0.568, 0.9216], ["C", "2i", 0.1982, 0.0702, 0.64], ["C", "2i", 0.2088, 0.677, 0.0093], ["C", "2i", 0.2263, 0.1598, 0.5452], ["C", "2i", 0.3146, 0.1679, 0.1044], ["C", "2i", 0.3308, 0.8745, 0.7941], ["C", "2i", 0.3607, 0.9702, 0.6898], ["H", "2i", -0.0061, 0.0096, 0.7578], ["H", "2i", 0.0242, 0.5421, 0.2441], ["H", "2i", 0.0675, 0.8509, 0.066], ["H", "2i", 0.103, 0.3279, 0.425], ["H", "2i", 0.1817, 0.8136, 0.7581], ["H", "2i", 0.265, 0.8194, 0.329], ["H", "2i", 0.3165, 0.503, 0.9286], ["H", "2i", 0.3241, 0.3936, 0.2597], ["H", "2i", 0.3613, 0.1503, 0.5082], ["H", "2i", 0.3313, 0.9327, 0.8825], ["O", "2i", 0.284, 0.0566, 0.0505], ["O", "2i", 0.4838, 0.0355, 0.3485], ["O", "2i", 0.4939, 0.7808, 0.8229], ["Br", "2i", 0.4691, 0.711, 0.1446], ["Cl", "2i", 0.2757, 0.6142, 0.5157]], "relaxed_in": "r²SCAN+rVV10", "starting_structure": "a measured one from the Crystallography Open Database"}, "ground_state": {"method": "r²SCAN+rVV10", "program": "dft", "energy_above_hull_meV_per_atom": 251, "magnetic_order": "none"}, "notes_on_the_results": {"notes": ["Holes, whose edge lies at the zone-boundary point k = (0.5, 0, 0): 4.85 mₑ at 12° from [1−11], 7.69 at 3° from a and 340 at 12° from [111], with a harmonic mean of 8.84. Their density-of-states mass, with all bands and valleys, is 8.06 mₑ. At the edge's own wavevector, the next band lies 0.20 eV lower. Among the states within 0.1 eV of the edge, that vertical distance falls to about 0.05 eV.", "HSE06 puts the valence top at zone-boundary point k = (−0.5, 0.5, 0.5), so the holes' masses may differ from these."], "on_the_method": {"known_error": "We have no test on crystals of molecules or on bands as narrow as its electrons' and holes', whose masses depend strongly on the functional, and whose real carriers often hop as small polarons."}}, "run_times": {"this_property": ["r²SCAN+rVV10 single point with band energies, 5 runs (60 atoms, 16 k-points): from 24 s (bands at 67 k-points) to 2.4 min (bands at 206 k-points) on 16 vCPUs (Intel Xeon), summing to 6.8 min.", "BoltzTraP2, band interpolation and Boltzmann transport (60 atoms, 9 bands, 280 irreducible k-points): 4 s on 4 vCPUs (AMD EPYC).", "Together these used 1.8 vCPU-hours."]}}